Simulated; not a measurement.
{"formula": "SrPd4SnP2", "space_group": "P4/mmm", "property": "Bader charges", "method": {"name": "r²SCAN, with Bader's analysis of the density", "program": "our DFT code", "known_error": "In our tests on over 100 crystals, our DFT code's and VASP's mean charges of an element differed by 0.01 e in the median, and by about 0.3 e at most, in perchlorates, where our DFT code's match a calculation with all the electrons."}, "notes": ["A Bader charge is not an oxidation state: in a salt it's usually smaller, and in an alloy it also counts how the atoms share the space.", "Our own script averages the atoms' charges, and gives any maximum of the density on a bond between two like atoms of a non-metal or metalloid to those atoms.", "Electrons between the atoms, as in an electride, count as an atom's unless the density has a maximum there.", "The values leave out spin–orbit coupling."], "structure": {"cell": {"a": 4.292, "c": 7.932}, "sites": [["Sr", "1a", 0, 0, 0], ["Pd", "4i", 0, 0.5, 0.2963], ["Sn", "1b", 0, 0, 0.5], ["P", "2h", 0.5, 0.5, 0.1435]], "relaxed_in": "r²SCAN", "starting_structure": "a calculated one from the Alexandria database"}, "values": {"mean_charges_e": {"Sr": 1.41, "Pd": -0.32, "Sn": 0.69, "P": -0.42}, "mean_basin_volumes_Å3": {"Sr": 16.5, "Pd": 19.1, "Sn": 17.7, "P": 17.7}}, "ground_state": {"method": "r²SCAN", "program": "our DFT code", "energy_above_hull_meV_per_atom": 49, "magnetic_order": "none"}, "repeats": [{"of": "Bader's analysis", "report": ["The program critic2 divided VASP's r²SCAN density of our DFT code's structure among the atoms by Bader's method.", "Bader charges, in e, as each element's mean: Sr +1.40, Pd −0.33, Sn +0.71 and P −0.40."]}], "run_times": {"this_property": ["Our DFT code, r²SCAN single point with Bader charges (8 atoms, 576 k-points): 26 s on 4 vCPUs (AMD EPYC)."]}}